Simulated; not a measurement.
{"property": "capture of carriers at a defect's level", "host": "α-quartz SiO₂", "formula": "SiO2", "space_group": "P3_221", "defect": "C on a site of O next to an interstitial Cu", "symbol": "C_O–Cu_i", "level": "(+3/+2)", "method": "Every value is calculated by DFT, and not measured, in our plane-wave PAW DFT code. Each is under its method's name: the screened hybrid HSE06; DD-r²SCAN, which is r²SCAN with a share of 1/ε∞ = 0.417 of unscreened exact exchange; the middle-range hybrid HISS; or plain r²SCAN, whose gap is too narrow. The cell has 144 sites, on r²SCAN's lattice, with one mean-value k-point and smooth cutoffs centred on 510 eV (HSE06 and HISS) and 540 eV (DD-r²SCAN and r²SCAN). Each charge's start came from a search of many sites, shapes and spins in r²SCAN and HSE06, on an earlier build. HSE06 relaxed those starts. To find two states that a downhill path joins, one charge's structure is then given the other charge and relaxed. Each method relaxed both states at those spins, and followed each along the line through the minima, with closed shells kept unpolarised. Lower electronic states were searched for at both minima's structures, and not at the other points. The points take a looser SCF tolerance than the default, which moved a test's energy by under 0.2 meV. Where the carrier leaves its orbital on the defect, the difference of the two curves is extended as a straight line. Levels have Kumagai and Oba's correction (Phys. Rev. B 89, 195205), and count from that method's own band edges. The ions beyond the cell are added, as a second vibration that a point charge displaces, to the relaxation energies, Huang–Rhys factors, light, barriers and cross-sections. Cross-sections follow Alkauskas, Yan and Van de Walle (Phys. Rev. B 90, 075202), on each method's anharmonic curves. All take HSE06's electron–phonon coupling with the bands within 26 meV of the edge, uncorrected for the cell's charge, and a point charge's Sommerfeld factor at HSE06's harmonic mean mass. That analysis is by our own code. There is no spin–orbit coupling, dispersion term, vibrational entropy or narrowing of the gap by vibrations.", "lab_check": {"result": "This kind missed most of the marks that were set before it was compared with measurements. Only its levels passed. The figures are HSE06's, mostly for Si, Ge and GaN, and no gate oxide or silicon nitride was checked.", "levels": "Passed in HSE06 and DD-r²SCAN, and missed in the other two. 55 of 57 were found, and missed by 0.13 eV on average (10% of the gap), and by up to 0.67. DD-r²SCAN's missed by 0.13, HISS's by 0.18 and r²SCAN's by 0.28. Differences within a host missed by 0.14 eV, which is 90% of their mean size, though those over 0.2 eV had the right sign in 93% of pairs. The only three in oxides (Ga₂O₃ and ZnO) were all about 0.4 eV too shallow (34 to 71% of their depth). HSE06's gaps of GaN and AlN are 8% too narrow, and the other hybrids' 5 to 16% too wide. Oxides' gaps may be further off.", "relaxation_energies": "Missed. 20 were too large by 0.17 eV on average (53% of the measured mean), as an offset and not a factor, and the other hybrids' were larger still. In GaN about 0.07 eV of that comes from how the measured ones are defined. Changes within a host were good to 28%, and those over 0.1 eV had the right sign in 96% of pairs. Ten phonon energies were 37% too low, largely as they leave out the ions beyond the cell.", "light": "Missed. All 16 energies were too low, by 0.45 eV on average (17%; DD-r²SCAN's missed by 12% and HISS's by 11%) and by up to 1.3 in ZnO, though changes over 0.2 eV within a host all had the right sign. Ten widths in GaN were within 11% on average, but their order was unreliable.", "cross_sections": "Missed badly. 30 of 44 got a value. The 16 that release under three times their relaxation energy were off by a median factor of 10, and by up to 10⁵. The other 14 were off by a median factor of about 6,000, and by up to 10¹⁰ or more, nearly all too low, as were all 7 at attractive centres.", "barriers": "Missed. The cross-sections' own had a value for only 11, which missed by 0.02 eV on average, or as much as their size. Of the 16 classical barriers on the curves, 8 were under 0.1 eV, and the rest were 0.12 to 2.3 eV. So a high barrier or a small cross-section here doesn't show that the real capture is slow."}, "known_error": "A random sample, of 69 levels of 25 defects, was repeated in HSE06 in a cell about twice as large, at one k-point. In gaps over 2 eV the levels moved by 0.3% of the gap on average, the relaxation energies by 1.5% of their mean and the barriers by 5% of theirs. In narrower gaps those were 1.3%, 7% and 27%, the last mostly in a few cases. Cross-sections typically moved under twofold, but at worst by over 10⁵ (in Ge). By the later, fuller set of those repeats, about one in nine distances between the minima, and one in seven Huang–Rhys factors, moved by 10% or more. Searching 26 crossings in all coordinates changed their barriers by about 20% of their mean, and lowered 5 by over 0.1 eV. In a small cell, VASP's HSE06 repeated 172 sums of the two relaxation energies to 0.3% of their mean in the wider gaps, and to 0.5% in the narrower. In one more it ended in another electronic state, and was 55% higher. A barrier that rests on an extended curve is rough. Searching 61 defects again, with three times the random moves, found a lower state at 7 of their 183 stable charges (4%).", "definitions": "Q is the mass-weighted distance along the straight line from the higher charge's minimum (x = 0) to the lower's (x = 1). A charge's relaxation energy is its energy at the other's structure above its own minimum. Its phonon energy is from the cell's curvature along Q about that minimum, and its Huang–Rhys factor counts the phonons in its relaxation. A barrier on the curves is the least classical energy at which the two states meet, with the carrier at its band's edge. Tunnelling or a crossing off the line can make a real activation energy far lower, and a repulsive centre's field adds to it. Marcus's is (released − λ)²/4λ, for the mean relaxation energy λ, where the two are within twofold. A capture is inverted if it releases more than the final charge's relaxation energy. Light's energies are vertical ones, between the level and that band's edge. They're given where they lie in the gap and both charges keep the carrier on the defect, and don't show that it glows. A width is at half height, for a Gaussian. It takes one vibration along the line for all those in the cell, and so is narrower than they would give wherever soft and stiff ones both take part. A cross-section is for direct capture by many phonons alone, into one final structure, and is the coefficient over √(3kT/m), with the density-of-states mass. It leaves out capture through excited or hydrogen-like states, other vibrations, Auger capture and light, so a real one can be far larger. The carrier is taken to be in its band, though many oxides trap holes by themselves. A host's atom between the sites, with an empty site beside it, has sometimes just swung aside by about 1 Å, with its bonds whole. A small v is a vacancy.", "notes_with_values_in_HSE06_unless_they_name_another_method": ["Some of these results are doubtful; see the notes after them."], "band_gap_eV": {"HSE06": 7.82, "DD-r²SCAN": 10.58, "HISS": 8.97, "r²SCAN": 6.61}, "level_above_valence_band_eV": {"HSE06": 1.3, "DD-r²SCAN": 2.72, "HISS": 1.85, "r²SCAN": 0.43}, "distance_between_the_minima_u½Å": {"HSE06": 7.02, "DD-r²SCAN": 9.96, "HISS": 7.21, "r²SCAN": 7.46}, "longest_move_of_an_atom_Å": {"HSE06": 0.81, "DD-r²SCAN": 1.18, "HISS": 0.83, "r²SCAN": 0.87}, "part_of_each_relaxation_energy_from_ions_beyond_the_cell_eV": 0.33, "states": [{"charge": 3, "net_spin_μB": 0, "structure_in_HSE06": "One Si lies between the sites, with 3 O at 1.56 to 1.77 Å and 1 C at 1.96 Å. One C lies 0.83 Å from a 2-fold site of O, with 1 O at 1.26 Å and 2 Si at 1.95 to 1.96 Å. One Cu lies between the sites, with 3 O at 1.93 to 2.51 Å. A 4-fold site of Si is empty, 1.39 Å from the Si, 1.12 Å from the C and 2.61 Å from the Cu.", "relaxation_energy_eV": {"HSE06": 1.56, "DD-r²SCAN": 1.82, "HISS": 1.78, "r²SCAN": 1.24}, "phonon_energy_meV": {"HSE06": 16, "DD-r²SCAN": 12, "HISS": 16, "r²SCAN": 15}, "Huang_Rhys_factor": {"HSE06": 80.0, "DD-r²SCAN": 130.0, "HISS": 93.0, "r²SCAN": 64.0}}, {"charge": 2, "net_spin_μB": 1, "structure_in_HSE06": "One Si lies between the sites, with 3 O at 1.57 to 1.82 Å and 1 C at 1.86 Å. One C lies 0.80 Å from a 2-fold site of O, with 1 O at 1.41 Å and 2 Si at 1.86 Å. One Cu lies between the sites, with 4 O at 2.00 to 2.49 Å. A 4-fold site of Si is empty, 1.33 Å from the Si, 1.09 Å from the C and 2.23 Å from the Cu.", "relaxation_energy_eV": {"HSE06": 1.61, "DD-r²SCAN": 1.81, "HISS": 1.71, "r²SCAN": 1.44}, "phonon_energy_meV": {"HSE06": 19, "DD-r²SCAN": 17, "HISS": 19, "r²SCAN": 19}, "Huang_Rhys_factor": {"HSE06": 69.0, "DD-r²SCAN": 91.0, "HISS": 73.0, "r²SCAN": 60.0}}], "electron_capture": {"reaction": "C_O–Cu_i(+3) + e⁻ → C_O–Cu_i(+2)", "centre": "attractive", "energy_released_eV": {"HSE06": 6.52, "DD-r²SCAN": 7.86, "HISS": 7.13, "r²SCAN": 6.18}, "barrier_rests_on_an_extended_curve_in": "HSE06 and r²SCAN", "barrier_on_the_curves_eV": {"HSE06": "over 2.5", "DD-r²SCAN": "over 2.5", "HISS": "over 2.5", "r²SCAN": "over 2.5"}, "Marcus's_barrier_eV": {"HSE06": "over 2.5", "DD-r²SCAN": "over 2.5", "HISS": "over 2.5", "r²SCAN": "over 2.5"}, "emitted_light_eV": {"HSE06": 4.91, "DD-r²SCAN": 6.05, "HISS": 5.42, "r²SCAN": 4.74}, "its_width_at_0_K_eV": {"HSE06": 0.56, "DD-r²SCAN": 0.55, "HISS": 0.57, "r²SCAN": 0.55}, "absorbed_light_that_frees_the_carrier_eV": {"DD-r²SCAN": 9.68, "HISS": 8.91}, "doubts_on_the_cross_section": "In HSE06 the capture releases over three times its relaxation energy, where one vibration gives far too little, and other routes usually take over. An attractive centre often captures much faster through its hydrogen-like states.", "direct_multiphonon_cross_section_at_300_K_cm²": {"HSE06": "under 1e-24", "HISS": "under 1e-24", "r²SCAN": "under 1e-24"}, "in_HSE06": {"coupling_eV_per_u½Å": 0.066, "coupling_taken_at": "C_O–Cu_i(+2)", "Sommerfeld_factor_at_300_K": 76.0}}, "hole_capture": {"reaction": "C_O–Cu_i(+2) + h⁺ → C_O–Cu_i(+3)", "centre": "repulsive", "energy_released_eV": {"HSE06": 1.3, "DD-r²SCAN": 2.72, "HISS": 1.85, "r²SCAN": 0.43}, "barrier_on_the_curves_eV": {"HSE06": 0.02, "HISS": 0.0}, "Marcus's_barrier_eV": {"HSE06": 0.01, "DD-r²SCAN": 0.11, "HISS": 0.0, "r²SCAN": 0.15}, "emitted_light_eV": {"DD-r²SCAN": 0.9, "HISS": 0.06}, "its_width_at_0_K_eV": {"DD-r²SCAN": 0.53}, "absorbed_light_that_frees_the_carrier_eV": {"HSE06": 2.91, "DD-r²SCAN": 4.53, "HISS": 3.55, "r²SCAN": 1.87}, "no_cross_section": "No usable electron–phonon coupling was obtained."}, "agreement_between_methods": {"the_level_lies": {"in the gap's lower half": "HSE06, DD-r²SCAN, HISS and r²SCAN"}, "the_lower_barrier_on_the_curves_is": {"the hole's": "HSE06, DD-r²SCAN, HISS and r²SCAN"}, "the_electron's_capture_is": {"inverted": "HSE06, DD-r²SCAN, HISS and r²SCAN"}, "the_hole's_capture_is": {"not inverted": "HSE06 and r²SCAN", "inverted": "DD-r²SCAN and HISS"}, "range_of_λ_among_the_hybrids_as_percent_of_its_mean": 13}, "atoms_in_HSE06": {"orbital_that_takes_the_carrier": "By Löwdin's projections at x = 0.43 and one k-point, which can make like atoms differ, it has 64% on C1 (mostly p) and 18% on O1 (mostly p), and 0% on the half of the atoms that is furthest from the defect.", "bonds_and_near_distances_that_change_most_Å_from_+3_to_+2": ["O1–Cu1 3.087 → 2.122", "O3–Cu1 1.937 → 2.133", "O1–C1 1.259 → 1.413", "Si3–O1 1.823 → 1.703", "Si1–C1 1.957 → 1.859", "Si2–C1 1.947 → 1.863"], "columns": "atom | place at x = 0, in Å from the defect's middle | move to x = 1, in Å | moments at x = 0 and 1, in μB | Bader charges likewise", "nearest_atoms": ["C1 | -0.70 -0.34 -1.21 | -0.01 -0.01 0.07 | 0.00 0.63 | -0.16 -0.84", "Cu1 | 2.04 0.40 0.83 | -0.12 0.00 -0.80 | 0.00 0.02 | 0.76 0.76", "Si1 | -1.06 -0.28 0.71 | 0.05 0.01 -0.02 | 0.00 0.07 | 3.16 3.17", "O1 | 0.09 0.59 -1.55 | 0.26 -0.03 0.16 | 0.00 0.11 | -1.33 -1.39", "O2 | -1.43 1.23 0.86 | -0.05 -0.03 0.07 | 0.00 0.01 | -1.66 -1.67", "O3 | 0.47 -0.68 1.16 | 0.02 0.08 0.10 | 0.00 0.02 | -1.62 -1.65", "O4 | -2.00 -1.36 1.75 | 0.01 -0.02 0.01 | 0.00 0.00 | -1.69 -1.69", "O5 | 3.77 1.20 0.48 | -0.05 -0.06 0.01 | 0.00 0.00 | -1.62 -1.63", "Si2 | -1.21 -1.89 -2.27 | 0.01 0.08 0.07 | 0.00 0.07 | 3.27 3.27", "Si3 | 0.95 2.10 -2.09 | -0.02 -0.10 0.02 | 0.00 0.01 | 3.34 3.34"]}, "curves_in_HSE06": {"columns": "x | Q in u½Å | the cell's energy in eV above its own minimum, of C_O–Cu_i(+3) | of C_O–Cu_i(+2). Brackets mark a point that the curve leaves out, as one charge's electrons are changing their state there or before it, and a dash one that wasn't obtained.", "points": ["-1.39 | -9.77 | 2.496 | (6.155)", "-1.02 | -7.17 | 1.373 | 4.655", "-0.65 | -4.58 | 0.578 | 3.279", "-0.30 | -2.13 | 0.133 | 2.123", "0.00 | 0.00 | 0.000 | 1.276", "0.14 | 1.00 | 0.031 | 0.948", "0.29 | 2.00 | 0.124 | 0.670", "0.43 | 3.01 | 0.275 | 0.442", "0.57 | 4.01 | 0.473 | 0.262", "0.71 | 5.01 | 0.706 | 0.126", "0.86 | 6.01 | 0.960 | 0.035", "1.00 | 7.02 | 1.232 | 0.000", "1.29 | 9.09 | 1.980 | 0.258", "1.43 | 10.00 | 2.544 | 0.662", "1.56 | 10.98 | 3.503 | 1.478", "1.68 | 11.82 | 4.812 | 2.682"]}, "host_crystal": {"primitive_cell_Å": ["4.9192 0.0000 0.0000", "-2.4596 4.2602 0.0000", "0.0000 0.0000 5.4160"], "supercell_matrix": [[-2, 1, 0], [-2, -3, 0], [2, 1, 2]], "nearest_image_Å": 13, "means_over_directions_in_r²SCAN": {"optical_permittivity": 2.4, "static_permittivity": 4.5, "mean_longitudinal_optical_phonon_meV": 124}, "masses_of_one_band_and_valley_in_HSE06": {"electron": {"density_of_states": 0.49, "harmonic_mean": 0.49}, "hole": {"density_of_states": 4.2, "harmonic_mean": 3.0}}}, "notes_on_the_results": {"notes_with_values_in_HSE06_unless_they_name_another_method": ["The search for starts, in HSE06 or r²SCAN, met a state a little under its own lowest C_O–Cu_i(+3), at this charge or another, in which the host had rearranged further or another defect had formed. That state wasn't taken as a start.", "At the other charge's structure C_O–Cu_i(+3) has a lower electronic state than the one whose values are given: by 0.08 eV in HSE06 (net spin 0 μB), 0.43 eV in DD-r²SCAN (net spin 0 μB) and 0.14 eV in r²SCAN (net spin 0 μB).", "This C_O–Cu_i(+2) lies 0.85 eV above the lowest that was found at that charge, and so is metastable. The level between the two charges' lowest states is at 0.45 eV from the valence band's edge.", "In the search for starts this pair at +3 lay above its separated parts at every Fermi level, so there it isn't bound, and would last only while they can't move.", "In HSE06, DD-r²SCAN, HISS and r²SCAN the charge correction of C_O–Cu_i(+3) is large or fits poorly, so the level is less sure.", "In HSE06, DD-r²SCAN, HISS and r²SCAN an atom moves by over 0.6 Å, so one straight vibration describes the change only roughly.", "In DD-r²SCAN an atom ended over 0.25 Å from its start, so the values are for another structure than HSE06's.", "A level that involves a strongly relaxed state can depend on the cell. "]}, "run_times": ["HSE06 relaxation and search for lower electronic states in our DFT code, 4 runs (145 atoms): 22 to 39 s each on one H100.", "HSE06 in our DFT code: both charges' relaxations, the points of both curves, and the searches for lower electronic states (145 atoms): 152 s on one H100.", "HSE06 relaxation of the perfect supercell, and band edges in the primitive cell, in our DFT code (144 atoms): 15 s on one H200.", "HSE06 electron–phonon couplings with the band edges in our DFT code (145 atoms): 101 s on one H100.", "DD-r²SCAN in our DFT code: both charges' relaxations, the points of both curves, and the searches for lower electronic states (145 atoms): 287 s on one H100.", "DD-r²SCAN relaxation of the perfect supercell, and band edges in the primitive cell, in our DFT code (144 atoms): 14 s on one H200.", "HISS in our DFT code: both charges' relaxations, the points of both curves, and the searches for lower electronic states (145 atoms): 373 s on one H100.", "HISS relaxation of the perfect supercell, and band edges in the primitive cell, in our DFT code (144 atoms): 24 s on one H200.", "r²SCAN in our DFT code: both charges' relaxations, the points of both curves, and the searches for lower electronic states (145 atoms): 827 s on 32 vCPUs (AMD EPYC 9755).", "r²SCAN relaxation of the perfect supercell, and band edges in the primitive cell, in our DFT code (144 atoms): 10 s on 32 vCPUs (AMD EPYC)."]}